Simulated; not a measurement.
{"formula": "RbCl", "space_group": "Fm-3m", "property": "relaxed structure and ground state", "method": {"name": "vdW-DF3-opt2", "program": "VASP 6.6.1", "in_general": "The crystal is relaxed with density functional theory in VASP, a plane-wave PAW code, using vdW-DF3-opt2, a nonlocal van der Waals functional, with spin. DFT starts from a learned potential's guess (PET-MAD or PET-OMat) where that lies near the starting structure, and from the starting structure too where the guess goes far. A few collinear magnetic orders are tried wherever a moment survives, and the relaxation keeps the starting symmetry unless such an order lowers it. All this is at 0 K, for perfectly ordered crystals, without zero-point energy, spin–orbit coupling or a Hubbard U. VASP gives the energies, forces and stresses, and our own optimiser moves the atoms and the cell, with the stress corrected for the finite cutoff."}, "values": {"volume_Å3_per_atom": 34.88, "density_g_per_cm3": 2.88, "formation_energy_eV_per_atom": -2.131, "band_gap_eV": 4.78, "least_direct_gap_eV": 4.78, "magnetic_order": "none"}, "structure": {"cell": {"a": 6.535}, "sites": [["Rb", "4a", 0, 0, 0], ["Cl", "4b", 0.5, 0.5, 0.5]], "relaxed_in": "vdW-DF3-opt2", "starting_structure": "a measured one from the Crystallography Open Database", "before_relaxation": {"space_group": "Fm-3m", "cell": {"a": 6.579}, "sites": [["Rb", "4a", 0, 0, 0], ["Cl", "4b", 0.5, 0.5, 0.5]]}}, "measured": ["Measured at an unlisted temperature: a = 6.579 Å (source paper unknown; COD 9009736). That cell is probably in the old kX units, and so may be 0.2% too short. The relaxed volume is 2.0% smaller."], "notes_on_the_results": {"notes": ["Relaxed RbCl: space group Fm-3m, 2 atoms in the primitive cell, 34.88 Å³ per atom, 2.88 g/cm³", "Neighbours: Rb has 6 Cl at 3.27 Å [RbCl₆ octahedron]. Cl has 6 Rb at 3.27 Å.", "Formation energy: −2.131 eV per atom, from bcc Rb (space group Im-3m) and Cl₂ molecules.", "Magnetism: no moments survive from a start with parallel spins.", "Band gap (vdW-DF3-opt2): 4.78 eV, direct, at Γ."]}, "run_times": {"this_calculation": ["VASP, vdW-DF3-opt2 single point, 2 runs (2 atoms): 18 s (4×4×4 k-mesh, spin-polarised, light settings) and 18 s (7×7×7 k-mesh) on 16 vCPUs (AMD EPYC).", "The learned potential PET-OMat, finite-difference Hessian to precondition DFT's relaxation (2 atoms): 11 s on 4 vCPUs (AMD EPYC).", "VASP, vdW-DF3-opt2 relaxation (2 atoms, 4×4×4 k-mesh, 4 steps): 43 s on 16 vCPUs (AMD EPYC).", "VASP, vdW-DF3-opt2 single point with band energies (2 atoms, 5×5×5 k-mesh, bands at 49 k-points): 26 s on 16 vCPUs (AMD EPYC).", "Together these used 29 vCPU-minutes."]}}